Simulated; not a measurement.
{"formula": "K3VO3S", "space_group": "P2_1/m", "property": "point defect", "of": {"defect": "Mn on V's site"}, "method": {"name": "r²SCAN supercell at one k-point, searched from several starting structures in PBEsol, relaxed in VASP, given its energies by single points in our DFT code, corrected for its size, and set against HSE06's band edges", "program": "VASP 6.6.1 for the supercells' structures, with our DFT code for their energies, our DFT code for the band edges and the permittivity, and pydefect 0.10.1 for the correction", "known_error": "Twenty-nine levels of Ti to Cu, nearly all in tetrahedral semiconductors, were 0.2 eV from measured ones on average, but both in gaps of over 3.5 eV were 0.8 too high; formation energies were 0.5 eV off for Schottky and Frenkel pairs, nearly all in halides, and a like calculation of neutral oxygen vacancies was 0.8 eV off. All those tests but the oxygen vacancies' had VASP's energies for the supercells, and not our DFT code's. The cells weren't relaxed again in our DFT code, which would usually change the energies only slightly. A capture's relaxation and emission peak are more sensitive to that."}, "notes": ["Charges from +2 to −2 were calculated, in a supercell of 64 atoms whose images lie 11.3 Å apart. There, at one mean-value k-point, away from Γ, VASP relaxed 28 defect structures with PBEsol, and then, with r²SCAN, the best at each charge that the defect held. A relaxation stops, often at its first step in the second functional, once it is predicted to gain under 4 meV more in the first or 8 meV in the second, and that gain is counted. One that runs out of steps may have up to 50 meV left. The size correction (after Kumagai and Oba) uses a static permittivity of 5.9 to 7.6 by axis.", "O₂ is taken as no richer than at 1000 K and 1 bar, and all else is at 0 K.", "Only the nearest neighbours are listed, so longer bonds may be left out. In such a compound of V, HSE06's gap may be too wide as well as too narrow, and the levels' depths err with it. The edges' error also passes into the formation energies of charged states, and of those with a shallow or localised carrier.", "The remaining notes are on the crystal's structure and ground state.", "In a chromate or an alkali metal's vanadate, the gap in r²SCAN can be too wide, as four were by 15 to 23% in our tests."], "caution": "Some of these results are doubtful; see the notes after them.", "structure": {"cell": {"a": 6.595, "b": 5.872, "c": 8.77, "beta": 103.12}, "sites": [["K", "2e", 0.1865, 0.25, 0.0313], ["K", "2e", 0.2551, 0.25, 0.4996], ["K", "2e", 0.7194, 0.25, 0.223], ["V", "2e", 0.8019, 0.25, 0.709], ["O", "2e", 0.6891, 0.25, 0.5157], ["O", "4f", 0.0485, 0.5161, 0.2425], ["S", "2e", 0.5556, 0.25, 0.8475]], "relaxed_in": "r²SCAN", "starting_structure": "a calculated one from the Materials Project"}, "values": {"host_band_gap_eV": 4.34, "stable_charges": [1, 0, -1], "further_charges_may_be_stable": true, "transition_levels": [{"charges": "+1/0", "above_valence_band_eV": 0.7, "below_conduction_band_eV": 3.64}, {"charges": "0/-1", "above_valence_band_eV": 3.22, "below_conduction_band_eV": 1.11}], "formation_energy_with_fermi_level_at_valence_band_top_eV": {"+2": 0.87, "+1": 0.44, "0": 1.14, "-1": 4.37}, "formation_energy_with_fermi_level_in_mid_gap_eV": 1.14, "growth_for_these_energies": {"favours_the_defect": "most", "chemical_potentials_from_elements_at_0_K_eV": {"Mn": -1.89, "V": -4.22}, "in_equilibrium_with": ["solid K₃VO₄ (structure by analogy)", "solid K₆MnS₄ from the Materials Project", "solid K₂MnS₂ from the Materials Project", "solid K₂SO₄ from the Materials Project"]}, "unpaired_electrons": {"+1": 1, "0": 2, "-1": 3}, "capture_of_a_carrier": {"charge_before": -1, "captures": "hole", "zero_phonon_line_eV": 3.22, "relaxation_energy_eV": 1.08, "mean_phonon_energy_meV": 57, "huang_rhys_factor": 19.0, "classical_barrier_to_nonradiative_capture_eV": 1.07, "emission_peak_if_radiative_eV": 2.15, "emission_width_at_300_K_eV": 0.65}}, "ground_state": {"method": "r²SCAN", "program": "our DFT code", "energy_above_hull_meV_per_atom": 0, "magnetic_order": "none"}, "notes_on_the_results": {"notes": ["Aligned by the mean electrostatic potential, HSE06's valence-band top lies 0.43 eV below r²SCAN's, and its conduction-band bottom 0.52 eV above r²SCAN's, whose gap is 3.39 eV with the supercell's settings. Unless it is said below, a deep level stays put while those edges move, so its depth changes by that edge's shift.", "The formation energies and levels are from single points in our DFT code with r²SCAN, at the same k-point, on the structures that VASP relaxed: the perfect cell's and the defect's at charges of +2, +1, 0, −1 and −2. The elements' energies are our DFT code's too, as the chemical potentials are. The structures, the spins, the orbitals that decide which states count and the relaxation that follows a capture are VASP's. So are r²SCAN's own gap and band edges above, and the energy by which the perfect crystal traps a carrier, which therefore compares only roughly with the energies here.", "At a charge of +1, with one unpaired electron and 87% of the atoms' spin on one Mn, it has 3 O at 1.64 Å and 1 S at 2.10 Å, where V had 3 O at 1.69 Å and 1 S at 2.24 Å. At a charge of 0, with two unpaired electrons and 89% of the atoms' spin on one Mn, it has 3 O at 1.68 Å and 1 S at 2.16 Å, where V had 3 O at 1.69 Å and 1 S at 2.24 Å. At a charge of −1, with three unpaired electrons and 91% of the atoms' spin on one Mn, it has 3 O at 1.72 Å and 1 S at 2.41 Å, where V had 3 O at 1.69 Å and 1 S at 2.24 Å.", "At a charge of −1 the defect can capture a hole from the valence-band top, which frees 3.22 eV. The atoms then move, by 3.0 amu^½ Å in mass-weighted distance, and give 1.08 eV to phonons, so the emission peaks at 2.15 eV. Of that relaxation, 0.37 eV is the correction for the cell's size, mostly for the ions' polarisation beyond it. The motion and its forces are only those within the cell. By the forces that set off that motion, the phonons' mean energy is 57 meV, and so the Huang–Rhys factor is 19. That makes the band 0.58 eV wide at half its height in the cold, and 0.65 eV at 300 K. The two states' parabolas cross 1.1 eV up, which is the classical barrier to capture without light. Any error in HSE06's gap passes into these energies. Stiff modes rule the phonons' mean energy, so the Huang–Rhys factor is a lower bound. This isn't the light of a transition within Mn's own d or f shells, which wasn't calculated. The hole is taken from its band's edge, though by this method it first traps itself in this crystal, by 0.51 eV, which would lower the zero-phonon line by as much. In our tests in GaN, this method's emission peaks were 0.15 to 0.9 eV too low.", "Where Mn has a partly filled d or f shell, its levels are less sure, since r²SCAN misplaces such a shell. At a charge of +2 a state with two unpaired electrons lay lowest in PBEsol, but had some of its charge in a band. So the one that was kept, with no unpaired electrons, may be an excited state, and that charge more stable than it seems. At a charge of −2 a state with four unpaired electrons lay lowest in PBEsol, but had some of its charge in a band. So the one that was kept, with no unpaired electrons, may be an excited state, and that charge more stable than it seems.", "With the Fermi level at the valence-band top, the formation energy is 10.04 eV at a charge of −2. By these runs that charge is never stable, and in a larger cell the defect may not keep it."]}, "run_times": {"this_property": ["Our DFT code, r²SCAN single point (16 atoms, 36 k-points): 10 s on 4 vCPUs (Intel Xeon).", "Our DFT code, HSE06 single point with band energies (16 atoms, 18 k-points, bands at 3 k-points): 74 s on 16 vCPUs (AMD EPYC).", "Our DFT code, r²SCAN single point with band energies (16 atoms, 75 k-points, bands at 4 k-points): 15 s on 4 vCPUs (Intel Xeon).", "Our DFT code, r²SCAN DFPT Γ-point phonons, permittivity and Born charges with their ground state (16 atoms, 36 k-points, further k-points of its own for the field's response): 24 s on 16 vCPUs (AMD EPYC).", "pydefect, finite-size charge corrections, 28 runs: 2 to 3 s each on 4 vCPUs (Intel Xeon), summing to 60 s.", "Our DFT code, r²SCAN single point, 6 runs (64 atoms, 1 k-point): from 28 s to 59 s (spin-polarised) on 4 vCPUs (Intel Xeon), summing to 4.2 min.", "Its runs, timed or not, include those on the perfect crystal, and any on an element, but not those behind its hull of competing phases."]}}